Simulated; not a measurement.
{"formula": "Mg4AgZn2", "space_group": "R-3m", "property": "Bader charges", "method": {"name": "r²SCAN, with Bader's analysis of the density", "program": "our DFT code", "known_error": "In our tests on over 100 crystals, our DFT code's and VASP's mean charges of an element differed by 0.01 e in the median, and by about 0.3 e at most, in perchlorates, where our DFT code's match a calculation with all the electrons."}, "notes": ["Sites are numbered by element in the order of the structure's list, and are given only where an element's atoms differ by 0.05 e or more.", "A Bader charge is not an oxidation state: in a salt it's usually smaller, and in an alloy it also counts how the atoms share the space.", "Our own script averages the atoms' charges, and gives any maximum of the density on a bond between two like atoms of a non-metal or metalloid to those atoms.", "Electrons between the atoms, as in an electride, count as an atom's unless the density has a maximum there."], "values": {"mean_charges_e": {"Mg": 1.46, "Ag": -1.69, "Zn": -2.08}, "charges_of_unlike_sites_e": {"Mg1": 1.42, "Mg2": 1.5}, "mean_basin_volumes_Å3": {"Mg": 7.8, "Ag": 30.3, "Zn": 37.1}}, "structure": {"cell": {"a": 4.603, "c": 22.208}, "sites": [["Mg", "6c", 0, 0, 0.1281], ["Mg", "6c", 0, 0, 0.3792], ["Ag", "3a", 0, 0, 0], ["Zn", "6c", 0, 0, 0.2523]], "relaxed_in": "r²SCAN", "starting_structure": "a calculated one from the Alexandria database"}, "ground_state": {"method": "r²SCAN", "program": "our DFT code", "energy_above_hull_meV_per_atom": 75, "magnetic_order": "none"}, "run_times": {"this_property": ["Our DFT code, r²SCAN single point with Bader charges (7 atoms, 864 k-points): 17 s on 4 vCPUs (AMD EPYC)."]}}